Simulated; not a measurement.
{"formula": "HfZrInC", "space_group": "P-3m1", "property": "plasma frequency and Fermi velocity", "method": {"name": "r²SCAN", "program": "The DFT code and BoltzTraP2 26.3.1", "known_error": "In our tests on 28 metals, its plasma frequencies missed the measured ones by 13% in the median and were mostly too high, most of all in the magnets Fe and FeSn, at 1.7 and 2.6 times the measured."}, "notes": ["BoltzTraP2 interpolated the bands from 182 irreducible k-points. The sums over the Fermi surface are at 300 K, without spin–orbit coupling. The plasma frequency is Drude's, unscreened. All electrons are taken to have one mean free path λ, which isn't calculated. Correlations that make electrons heavier are left out."], "values": {"plasma_frequency_eV": 3.9, "rms_fermi_velocity_1e5_m_per_s": 6.47, "resistivity_times_mean_free_path_1e-16_ohm_m2": 21.6, "lowest_plasma_frequency_eV": 1.67, "highest_plasma_frequency_eV": 4.63, "resistivity_times_mean_free_path_along_best_axis_1e-16_ohm_m2": 15.8, "resistivity_times_mean_free_path_along_worst_axis_1e-16_ohm_m2": 82.2}, "structure": {"cell": {"a": 3.338, "c": 14.918}, "sites": [["Hf", "2d", "1/3", "2/3", 0.0812], ["Zr", "2d", "1/3", "2/3", 0.4167], ["In", "2d", "1/3", "2/3", 0.7524], ["C", "1a", 0, 0, 0], ["C", "1b", 0, 0, 0.5]], "relaxed_in": "r²SCAN", "starting_structure": "a calculated one from the Open Quantum Materials Database"}, "ground_state": {"method": "r²SCAN", "program": "dft", "energy_above_hull_meV_per_atom": 2, "magnetic_order": "none"}, "notes_on_the_results": {"notes": ["The plasma frequency is 4.63 eV in the ab plane and 1.67 along c, with a root mean square of 3.90. On their own k-mesh, these sums have 0.25 states per eV and atom at the Fermi level.", "The resistivity times λ is 15.8 × 10⁻¹⁶ Ω m² in the ab plane and 82.2 along c, with a harmonic mean of 21.6."]}, "run_times": {"this_property": ["r²SCAN single point with band energies (8 atoms, 432 k-points, bands at 88 k-points): 21 s on 4 vCPUs (Intel Xeon).", "r²SCAN single point with band energies, 2 runs (8 atoms, 432 k-points): 10 s (bands at 182 k-points) and 11 s (bands at 320 k-points) on 16 vCPUs (Intel Xeon).", "BoltzTraP2, band interpolation and Boltzmann transport, 2 runs (8 atoms, 5 bands): 5 s (88 irreducible k-points) and 5 s (182 irreducible k-points) on 4 vCPUs (AMD EPYC).", "Together these used 7.7 vCPU-minutes."]}}